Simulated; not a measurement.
{"property": "migration barrier of a dopant or an impurity", "host": "Ti", "host_structure": "hcp", "guest": "Ru", "defect": "Ru on a site of Ti, paired with a vacancy of Ti", "definition": "The highest point of the lowest path that was found on which the guest can travel without end in at least one direction, counted from the defect's lowest form (a form is a relaxed local minimum). As for diffusion in equilibrium, the path needn't pass through that form, though a guest that starts there has to get out of it first. Only paths on which the vacancy stays within 4.2 Å of the guest's site count, so the path has any way that the vacancy needs round the guest as well as their exchange. It leaves out the energy to form the vacancy.", "method": "Plane-wave PAW DFT in our DFT code, on the host's r²SCAN lattice, with the supercell fixed and all atoms free. Forms were relaxed from many starts and joined by climbing-image elastic bands, in r²SCAN at 420 eV, in 96 sites with 2×2×2 k-points. In all it took 16 relaxations and 20 bands in r²SCAN. r²SCAN's barrier is from single points on the deciding structures, at 520 eV with 4×4×3 k-points. It has no spin polarisation. There is no zero-point, thermal, spin–orbit or added dispersion term.", "known_errors": "r²SCAN missed 10 measured activation energies of solutes in Cu and Al by 0.23 eV on average (at worst 0.56 too low). No other host was checked. The search can miss a lower form or path. A second one, with other random starts and twice the effort, moved 3 of 97 barriers by over 0.1 eV. VASP, on the same structures, came within 0.02 eV of 18 r²SCAN barriers of closed-shell defects in hosts with a gap, on average, and 0.11 at worst.", "migration_barrier_eV": {"r2SCAN": 0.73}, "r2SCAN_barrier_is_for_travel": "in all three dimensions, to within about 0.05 eV", "highest_hop_in_which_the_guest_moves": {"top_over_the_lowest_form_eV": {"r2SCAN": 0.73}, "top_over_its_own_lower_end_in_r2SCAN_as_relaxed_eV": 0.67}, "diffusion_by_thermal_vacancies": {"about": "The activation energy is the formation energy, less the binding (positive if they attract), plus the migration barrier, all in r²SCAN.", "r2SCAN_vacancy_formation_eV": 2.34, "r2SCAN_binding_of_the_lowest_pair_eV": 0.27, "r2SCAN_activation_energy_eV": 2.8}, "directions": {"about": "These are r²SCAN's as relaxed, and those by extent count from form A. Directions and planes are in the conventional cell, and stand for their equivalents, which together may span more dimensions than one path does. All but the lowest had a lighter search, and so are upper bounds.", "r2SCAN_barriers_by_extent_of_travel_eV": {"within the (0 0 1) plane": 0.75, "in all three dimensions": 0.75}}, "path": {"about": "Structures and energies here are r²SCAN's as relaxed, before the final single points, and energies count from form A. A letter stands for all of a form's copies by symmetry, and a hop may be taken either way. Up to five of the lowest forms are listed, with those on the path. Other atoms than those named may lie well off their sites.", "forms": {"A": {"r2SCAN_energy_eV": 0.0, "is": "Ru 0.5 Å from a site of Ti, with a site of Ti empty 2.9 Å from its own. Nearest to the guest are 11 Ti at 2.57 to 3.15 Å."}, "B": {"r2SCAN_energy_eV": 0.08, "is": "Ru 0.5 Å from a site of Ti, with a site of Ti empty 2.9 Å from its own. Nearest to the guest are 11 Ti at 2.60 to 3.22 Å."}, "C": {"r2SCAN_energy_eV": 0.16, "is": "Ru 0.5 Å from a site of Ti, with a site of Ti empty 4.1 Å from its own. Nearest to the guest are 6 Ti at 2.58 to 2.73 Å and at least 6 Ti at 3.02 to 3.21 Å."}, "D": {"r2SCAN_energy_eV": 0.23, "is": "Ru 0.6 Å from a site of Ti, with a site of Ti empty 2.9 Å from its own. Nearest to the guest are 3 Ti at 2.48 to 2.49 Å and 6 Ti at 2.84 to 3.07 Å."}}, "hops": [{"hop": 1, "between": ["D", "A"], "largest_moves": "Ru by 0.8 Å", "r2SCAN_energies_along_it_eV": [0.23, 0.24, 0.17, 0.03, 0.0]}, {"hop": 2, "between": ["D", "B"], "largest_moves": "Ti by 2.6 Å and Ru by 0.7 Å", "r2SCAN_energies_along_it_eV": [0.23, 0.27, 0.34, 0.39, 0.32, 0.23, 0.21, 0.08]}, {"hop": 3, "between": ["B", "B"], "largest_moves": "Ru by 2.9 Å", "r2SCAN_energies_along_it_eV": [0.08, 0.22, 0.3, 0.58, 0.74, 0.75, 0.64, 0.4, 0.25, 0.17, 0.08], "is_the_highest": true}, {"hop": 4, "between": ["B", "B"], "largest_moves": "Ti by 2.2 Å and Ru by 0.8 Å", "r2SCAN_energies_along_it_eV": [0.08, 0.17, 0.2, 0.44, 0.56, 0.21, 0.18, 0.08]}], "a_sequence_of_hops_that_repeats": [1, 2, 3, 4, 2, 1], "at_the_highest_saddle": "Nearest to the guest are 1 Ti at 2.28 Å and 5 Ti at 2.77 to 2.84 Å."}, "r2SCAN_as_relaxed_by_sites_in_the_supercell_eV": {"96": 0.75}, "structures": {"about": "The cells are the host's r²SCAN ones. The atoms are those within 4.5 Å of the guest, in Å from it, as r²SCAN relaxed them. The saddle needn't lie beside the lowest form.", "space_group": "P6_3/mmc (194)", "conventional_cell_ang": [[2.935, 0.0, 0.0], [-1.468, 2.542, 0.0], [0.0, 0.0, 4.639]], "supercell_ang": [[11.742, 0.0, 0.0], [-5.871, 10.168, 0.0], [0.0, 0.0, 13.918]], "lowest_form": ["Ru 0.00 0.00 0.00", "Ti -2.56 -0.24 -0.04", "Ti -1.08 2.36 -0.03", "Ti -0.87 -1.20 2.14", "Ti 0.61 1.39 2.15", "Ti 0.45 1.41 -2.28", "Ti -1.00 -1.13 -2.31", "Ti 2.89 -0.16 0.24", "Ti -1.10 -2.88 -0.07", "Ti 1.95 2.40 -0.06", "Ti 1.66 -2.66 0.03", "Ti 1.87 -1.07 -2.29", "Ti -2.40 1.39 2.24", "Ti -2.49 1.44 -2.35", "Ti 3.39 1.45 -2.37", "Ti 0.36 -3.72 2.29", "Ti 0.41 -3.67 -2.40", "Ti 3.40 1.59 2.31"], "highest_saddle": ["Ru 0.00 0.00 0.00", "Ti -1.86 -1.32 0.00", "Ti 2.49 1.22 0.00", "Ti 1.34 0.47 2.41", "Ti 1.34 0.47 -2.41", "Ti -1.60 0.45 2.29", "Ti -1.60 0.45 -2.29", "Ti -0.18 -2.08 2.28", "Ti -0.18 -2.08 -2.29", "Ti -2.96 1.36 0.00", "Ti -0.17 2.85 2.14", "Ti -0.17 2.85 -2.15", "Ti -0.09 -3.76 0.00", "Ti 2.70 -2.07 2.23", "Ti 2.70 -2.07 -2.23", "Ti 1.34 3.84 0.00", "Ti -1.69 3.85 0.00", "Ti 4.18 -1.18 0.00", "Ti -3.17 -2.12 2.36", "Ti -3.17 -2.12 -2.36"]}, "warnings_in_any_run_including_those_set_aside": {"cutoff_below_recommended": "The cutoff of 420 eV is below the recommended 500 eV.", "neb_end_point": "The first end point is at least 0.032 eV higher than another geometry on the same side of the energy maximum, so the barrier from this end point is underestimated."}, "run_times": ["a stretch of the search, which is many r²SCAN relaxations and elastic bands, in our DFT code, 5 runs (95 atoms): 3,779 to 7,719 s each on 16 vCPUs (AMD EPYC, Intel Xeon).", "r²SCAN single point, at the higher cutoff and on the finer mesh, in our DFT code, 6 runs (95 atoms): 262 to 323 s each on 16 vCPUs (AMD EPYC).", "r²SCAN relaxation and single point of a cell without the pair, in our DFT code, 3 runs (95 to 96 atoms): 350 to 501 s each on 16 vCPUs (AMD EPYC)."]}